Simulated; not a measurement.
{"material": "amorphous SiO₂/largely crystalline HfO₂ with an oxide layer of Ta", "family": "dipole layers between amorphous silica and largely crystalline hafnia", "design": {"dopant": "Ta", "codopant": null, "share": 50}, "added_cations_1e14_per_cm2": {"Ta": 7.26}, "method": "Learned potentials made this structure. NEP89 quenched the two films, and PET-MAD relaxed them, and then, with every mass set to 25 u, melted the middle of the stack at 5000 K, held it at 3200 K for 4.5 ps, cooled it to 1400 K in 9 ps and then to 100 K, and relaxed it. r²SCAN at 500 eV (PAW, Γ point, dipole correction) then relaxed it for up to 12 steps, towards 0.12 eV/Å. Atoms tagged 0 stayed where the potentials put them, and those tagged 2 moved as one body. The undoped stacks' and crystalline oxides' values were calculated beforehand in the DFT code, with the same PAW files. A threshold shift is the vacuum step of a blank, which is the same stack with a layer of HfO₂, less this stack's.", "check_against_measurements": "This method missed its check: for six elements, differences between mean shifts were 0.32 V off, where 0.25 was allowed and predicting no change gives 0.44. That supports a large change's direction, and not its size. The other quantities are unchecked.", "limits": "There is no silicon channel, gate metal or fixed charge, and the layer was put at the interface by hand. The potentials have no explicit long-range electrostatics. PET-MAD's energies favour large dipoles more than r²SCAN's do, so it probably exaggerates differences between layers. The slab's free faces can set its gap. The melt's height is fixed by an assumed volume for each oxide, which the added thickness mostly repeats.", "note": "This is one small glass. Its step scatters from glass to glass by 0.6 to 1.2 V, depending on the layer, so only the mean of many is a prediction. A state's shares are as the DFT code divides it among the atoms, and another division would give other shares.", "zero_of_the_shifts": "The blank only adds HfO₂ to HfO₂, which should shift nothing, yet its vacuum step lies 0.26 ± 0.05 V from that of the stack with no layer, for an unknown cause. So the zero of these shifts is unsure by about that much, and those from the blank were mostly more negative than the measured ones. This layer's mean shift is negative from the blank and positive from the stack with no layer, so the calculation doesn't show which way it moves a threshold.", "threshold_shift_of_all_cells_V": {"mean": -0.119, "standard_error": 0.067, "cells": 127, "mean_from_the_stack_with_no_layer": 0.142}, "r2SCAN": {"vacuum_step_hafnia_less_silica_eV": -0.688, "slab_gap_eV": 3.216, "highest_filled_state_shares": {"O": 0.92, "Si": 0.0, "Hf": 0.08, "Ta": 0.0}, "lowest_empty_state_shares": {"O": 0.37, "Si": 0.01, "Hf": 0.17, "Ta": 0.45}, "threshold_shift_V": -1.311, "largest_force_left_eV_per_angstrom": 0.109, "dopants": {"Ta": {"effective_coordination_number": 4.61, "oxygen_bond_angstrom": 1.909, "share_of_its_oxygens_on_Si": 0.23, "share_of_its_oxygens_on_Hf": 0.58}}, "Si_O_Si_bridges": 42, "oxygens_on_one_Si": 12, "O_O_bonds": 0}, "HSE06_on_that_structure": {"vacuum_step_hafnia_less_silica_eV": -0.663, "slab_gap_eV": 4.223}, "structure_from_the_learned_potentials": {"cell_angstrom": [10.5, 10.5, 30.0], "elements": "O O O O Si O O Si O O O Si O O Si O O Si O O O O O O O O O O Si O Si O Si O O Si O Si O O O O Si O Si O O Si O O Si Si Si O O Si O O O O O Si Si O Si Si O Si Si Si O O O O O O O O O O O Hf Hf O Hf Hf O O O O O O O O O O O O O Hf O Hf O Hf O O O Hf O O O O Hf O O O O O Hf O Hf O Hf Hf Hf Hf Hf Hf Hf Hf O O O Hf Hf O O Hf O O O Hf O Hf O O Ta O O O O O O O Ta Ta O O Ta Ta O O Ta O O Ta O O O O Ta O", "tags": "1011110101001111001100110100100110001000100101010101011100000001010010011121111122212121112221212222221212111222111122121121111121221222222211121111111111111111111111111111", "positions_angstrom": [[1.036, 1.913, 10.093], [8.316, 8.392, 5.609], [4.665, 3.58, 11.926], [2.249, 8.105, 11.459], [0.113, 2.936, 10.987], [4.62, 6.901, 16.319], [6.318, 6.711, 5.43], [4.176, 2.026, 11.887], [1.421, 1.264, 5.684], [6.345, 0.259, 10.431], [6.534, 1.057, 6.109], [5.37, 5.598, 6.122], [3.998, 9.591, 10.281], [4.003, 5.141, 9.872], [8.862, 7.523, 11.098], [0.306, 4.372, 18.634], [9.181, 1.003, 5.75], [1.27, 0.757, 8.981], [7.725, 0.242, 12.727], [8.38, 3.551, 13.828], [0.269, 9.429, 5.885], [5.67, 9.144, 5.917], [5.856, 8.912, 12.202], [3.131, 7.521, 9.036], [2.613, 5.385, 7.725], [5.571, 6.204, 11.487], [7.86, 4.992, 8.286], [8.038, 2.604, 7.467], [4.354, 5.123, 11.462], [3.978, 0.631, 5.885], [2.709, 4.539, 6.341], [7.79, 7.194, 12.28], [2.675, 8.723, 10.028], [3.137, 3.019, 6.638], [5.168, 0.045, 8.182], [8.206, 8.943, 8.509], [1.456, 9.749, 9.61], [0.126, 0.5, 6.268], [1.202, 4.577, 5.748], [2.591, 0.856, 8.054], [0.908, 4.038, 11.876], [9.595, 8.329, 7.93], [6.825, 8.054, 6.191], [3.23, 5.592, 12.55], [2.78, 1.459, 6.553], [4.144, 1.645, 10.292], [8.992, 4.563, 5.947], [6.581, 0.613, 16.106], [10.44, 6.802, 5.956], [5.254, 1.039, 12.63], [10.389, 5.257, 6.429], [1.094, 8.312, 12.586], [3.793, 6.082, 8.566], [10.155, 8.07, 11.897], [9.514, 3.629, 10.021], [6.301, 10.44, 12.019], [3.939, 5.173, 5.453], [8.042, 10.459, 7.944], [7.034, 8.044, 7.82], [0.086, 0.824, 7.88], [4.993, 6.322, 7.522], [9.786, 8.22, 6.315], [7.77, 4.099, 6.937], [8.27, 8.695, 10.112], [9.235, 4.966, 9.156], [4.883, 0.302, 9.719], [6.305, 4.276, 6.278], [5.329, 0.082, 6.559], [6.182, 7.345, 12.479], [7.97, 1.132, 6.832], [10.423, 5.112, 8.064], [9.202, 6.21, 10.212], [4.671, 0.024, 20.982], [9.957, 3.63, 20.921], [5.842, 7.056, 24.516], [7.893, 5.324, 19.584], [5.042, 3.659, 20.963], [8.574, 3.622, 17.005], [10.085, 6.886, 20.837], [9.643, 1.567, 19.382], [8.605, 1.804, 22.753], [1.885, 8.801, 24.142], [4.471, 0.053, 23.043], [2.998, 10.091, 17.645], [9.719, 3.554, 23.043], [4.655, 9.016, 16.7], [5.883, 5.299, 22.56], [8.165, 8.729, 18.062], [1.586, 0.083, 20.471], [4.332, 1.821, 18.996], [8.284, 7.05, 24.568], [3.033, 0.052, 24.566], [3.356, 5.303, 22.754], [1.646, 2.146, 18.128], [0.592, 7.054, 24.514], [2.93, 8.587, 15.544], [5.842, 3.552, 24.518], [0.635, 8.8, 22.557], [3.033, 3.552, 24.57], [1.884, 5.302, 24.142], [8.284, 0.052, 24.566], [7.137, 8.801, 24.143], [1.194, 8.313, 18.34], [1.885, 1.8, 24.142], [4.738, 7.021, 20.925], [0.633, 5.303, 22.556], [2.127, 3.532, 20.633], [1.076, 8.625, 20.415], [0.034, 8.255, 15.703], [3.356, 1.803, 22.754], [8.607, 8.801, 22.753], [8.604, 5.303, 22.752], [8.711, 7.327, 19.436], [3.411, 3.249, 16.645], [5.423, 7.081, 13.864], [10.022, 1.003, 14.542], [8.284, 3.554, 24.57], [5.883, 1.794, 22.56], [5.959, 5.468, 20.434], [0.632, 1.793, 22.558], [3.531, 7.016, 14.431], [9.638, 9.265, 20.039], [7.136, 1.8, 24.144], [5.663, 8.852, 20.385], [1.576, 4.826, 13.599], [1.111, 5.207, 20.491], [5.727, 1.782, 20.454], [0.975, 1.949, 20.288], [4.47, 3.553, 23.046], [8.846, 3.584, 19.154], [3.033, 7.052, 24.568], [5.884, 8.8, 22.56], [5.208, 5.207, 18.55], [9.721, 0.053, 23.041], [7.136, 5.302, 24.144], [3.356, 8.802, 22.753], [0.593, 3.554, 24.512], [4.471, 7.054, 23.043], [5.843, 0.053, 24.516], [0.592, 0.052, 24.514], [9.546, 6.452, 17.732], [1.427, 3.96, 17.018], [7.122, 7.45, 20.533], [9.721, 7.053, 23.041], [0.382, 5.22, 15.521], [7.095, 10.489, 19.997], [8.649, 1.668, 13.55], [2.996, 5.253, 15.092], [8.067, 5.875, 15.319], [9.817, 1.992, 12.066], [6.356, 9.561, 15.688], [7.548, 0.806, 17.376], [2.565, 5.359, 17.747], [2.784, 1.729, 12.693], [7.58, 4.019, 15.533], [1.224, 9.379, 16.866], [10.347, 10.419, 17.412], [1.431, 7.056, 13.62], [1.454, 1.143, 13.996], [9.707, 6.606, 15.978], [1.324, 3.042, 14.546], [2.093, 6.907, 20.516], [4.314, 5.128, 16.971], [2.112, 0.671, 15.604], [7.168, 2.726, 19.579], [8.603, 10.432, 18.739], [5.156, 8.655, 18.501], [1.239, 9.82, 13.216], [4.987, 0.868, 16.483], [7.202, 1.747, 15.052], [3.389, 1.5, 17.511], [5.791, 4.233, 15.911]]}, "structure_after_r2SCAN": {"cell_angstrom": [10.5, 10.5, 30.0], "elements": "O O O O Si O O Si O O O Si O O Si O O Si O O O O O O O O O O Si O Si O Si O O Si O Si O O O O Si O Si O O Si O O Si Si Si O O Si O O O O O Si Si O Si Si O Si Si Si O O O O O O O O O O O Hf Hf O Hf Hf O O O O O O O O O O O O O Hf O Hf O Hf O O O Hf O O O O Hf O O O O O Hf O Hf O Hf Hf Hf Hf Hf Hf Hf Hf O O O Hf Hf O O Hf O O O Hf O Hf O O Ta O O O O O O O Ta Ta O O Ta Ta O O Ta O O Ta O O O O Ta O", "tags": "1011110101001111001100110100100110001000100101010101011100000001010010011121111122212121112221212222221212111222111122121121111121221222222211121111111111111111111111111111", "positions_angstrom": [[1.1, 1.958, 10.03], [8.316, 8.392, 5.609], [4.849, 3.547, 11.863], [2.3, 7.985, 11.373], [0.115, 2.898, 10.932], [4.755, 6.708, 16.227], [6.318, 6.711, 5.43], [4.324, 2.008, 11.856], [1.421, 1.264, 5.684], [6.394, 0.153, 10.401], [6.534, 1.057, 6.109], [5.37, 5.598, 6.122], [3.997, 9.591, 10.289], [4.026, 5.131, 9.853], [8.936, 7.524, 11.087], [0.592, 4.131, 18.419], [9.181, 1.003, 5.75], [1.27, 0.757, 8.981], [7.837, 0.068, 12.647], [8.576, 3.378, 13.692], [0.269, 9.429, 5.885], [5.67, 9.144, 5.917], [5.864, 8.841, 12.182], [3.157, 7.543, 8.97], [2.613, 5.385, 7.725], [5.681, 6.159, 11.415], [7.86, 4.992, 8.286], [8.038, 2.604, 7.467], [4.47, 5.076, 11.414], [3.978, 0.631, 5.885], [2.709, 4.539, 6.341], [7.872, 7.187, 12.264], [2.691, 8.712, 9.994], [3.137, 3.019, 6.638], [5.168, 0.045, 8.182], [8.206, 8.943, 8.509], [1.465, 9.751, 9.617], [0.126, 0.5, 6.268], [1.202, 4.577, 5.748], [2.591, 0.856, 8.054], [0.901, 3.955, 11.866], [9.595, 8.329, 7.93], [6.825, 8.054, 6.191], [3.35, 5.485, 12.52], [2.78, 1.459, 6.553], [4.255, 1.64, 10.265], [8.992, 4.563, 5.947], [6.855, 0.392, 15.966], [10.44, 6.802, 5.956], [5.384, 1.0, 12.595], [10.389, 5.257, 6.429], [1.204, 8.192, 12.551], [3.793, 6.082, 8.566], [10.236, 8.043, 11.888], [9.504, 3.618, 10.002], [6.381, 10.347, 11.992], [3.939, 5.173, 5.453], [8.042, 10.459, 7.944], [7.034, 8.044, 7.82], [0.086, 0.824, 7.88], [4.993, 6.322, 7.522], [9.786, 8.22, 6.315], [7.77, 4.099, 6.937], [8.32, 8.69, 10.109], [9.235, 4.966, 9.156], [4.924, 0.264, 9.721], [6.305, 4.276, 6.278], [5.329, 0.082, 6.559], [6.268, 7.289, 12.437], [7.97, 1.132, 6.832], [10.423, 5.112, 8.064], [9.243, 6.208, 10.2], [5.054, -0.222, 20.789], [10.349, 3.372, 20.73], [6.272, 6.807, 24.324], [8.267, 5.046, 19.5], [5.452, 3.41, 20.776], [8.778, 3.44, 16.844], [10.49, 6.653, 20.649], [9.987, 1.314, 19.235], [9.034, 1.556, 22.562], [2.314, 8.552, 23.95], [4.901, -0.196, 22.851], [3.291, 9.872, 17.496], [10.148, 3.306, 22.851], [4.925, 8.828, 16.539], [6.313, 5.05, 22.368], [8.576, 8.466, 17.848], [1.945, -0.162, 20.263], [4.613, 1.611, 18.872], [8.714, 6.802, 24.376], [3.462, -0.197, 24.375], [3.786, 5.054, 22.562], [1.93, 1.942, 17.936], [1.021, 6.805, 24.322], [3.124, 8.438, 15.385], [6.272, 3.303, 24.326], [1.064, 8.552, 22.365], [3.462, 3.303, 24.378], [2.314, 5.053, 23.95], [8.713, -0.197, 24.374], [7.566, 8.552, 23.951], [1.477, 8.03, 18.151], [2.315, 1.551, 23.95], [5.124, 6.786, 20.735], [1.063, 5.054, 22.364], [2.499, 3.297, 20.402], [1.45, 8.376, 20.238], [0.262, 8.088, 15.591], [3.785, 1.555, 22.562], [9.036, 8.553, 22.561], [9.034, 5.054, 22.56], [9.094, 7.1, 19.27], [3.72, 3.039, 16.501], [5.551, 6.952, 13.82], [10.231, 0.867, 14.411], [8.713, 3.305, 24.378], [6.312, 1.545, 22.368], [6.348, 5.235, 20.267], [1.062, 1.544, 22.366], [3.667, 6.816, 14.37], [9.995, 9.016, 19.854], [7.565, 1.552, 23.952], [6.031, 8.613, 20.197], [1.665, 4.686, 13.564], [1.495, 4.971, 20.262], [6.09, 1.541, 20.256], [1.329, 1.716, 20.119], [4.9, 3.304, 22.854], [9.182, 3.331, 18.979], [3.462, 6.803, 24.376], [6.313, 8.551, 22.368], [5.574, 4.998, 18.38], [10.151, -0.196, 22.849], [7.565, 5.053, 23.952], [3.785, 8.553, 22.561], [1.022, 3.305, 24.32], [4.9, 6.805, 22.851], [6.272, -0.196, 24.324], [1.021, -0.196, 24.322], [9.825, 6.139, 17.594], [1.714, 3.748, 16.809], [7.488, 7.209, 20.316], [10.151, 6.804, 22.849], [0.522, 5.087, 15.372], [7.466, 10.224, 19.815], [8.802, 1.49, 13.452], [3.092, 5.053, 15.049], [8.232, 5.733, 15.181], [9.853, 1.834, 11.898], [6.599, 9.367, 15.474], [7.891, 0.519, 17.179], [2.85, 5.088, 17.704], [2.913, 1.736, 12.623], [7.784, 3.871, 15.388], [1.52, 9.144, 16.722], [10.678, 10.232, 17.26], [1.532, 6.909, 13.541], [1.649, 1.014, 13.933], [9.862, 6.474, 15.863], [1.476, 2.903, 14.57], [2.484, 6.677, 20.315], [4.569, 4.917, 16.88], [2.408, 0.532, 15.473], [7.502, 2.418, 19.281], [8.964, 10.192, 18.561], [5.536, 8.488, 18.293], [1.431, 9.692, 13.166], [5.285, 0.659, 16.384], [7.398, 1.574, 14.933], [3.677, 1.295, 17.387], [5.985, 4.087, 15.707]]}, "run_times": ["melt and quench of 2 cells with the learned potential PET-MAD, 64 runs (172 atoms): 2,169 to 5,211 s each on 4 vCPUs (AMD EPYC, Intel Xeon).", "r²SCAN relaxation, 128 runs (172 atoms): 123 to 933 s each on 16 vCPUs (AMD EPYC, Intel Xeon).", "HSE06 single point, 4 runs (172 atoms): 501 to 856 s each on 16 vCPUs (AMD EPYC, Intel Xeon)."]}